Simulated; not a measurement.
{"formula": "Sc2PS", "space_group": "R-3m", "property": "Bader charges", "method": {"name": "r²SCAN, with Bader's analysis of the density", "program": "our DFT code", "known_error": "In our tests on over 100 crystals, our DFT code's and VASP's mean charges of an element differed by 0.01 e in the median, and by about 0.3 e at most, in perchlorates, where our DFT code's match a calculation with all the electrons."}, "notes": ["A Bader charge is not an oxidation state: in a salt it's usually smaller, and in an alloy it also counts how the atoms share the space.", "Our own script averages the atoms' charges, and gives any maximum of the density on a bond between two like atoms of a non-metal or metalloid to those atoms.", "Electrons between the atoms, as in an electride, count as an atom's unless the density has a maximum there."], "values": {"mean_charges_e": {"Sc": 1.69, "P": -1.87, "S": -1.51}, "mean_basin_volumes_Å3": {"Sc": 10.6, "P": 26.5, "S": 25.5}}, "structure": {"cell": {"a": 3.72, "c": 18.327}, "sites": [["Sc", "6c", 0, 0, 0.2533], ["P", "3a", 0, 0, 0], ["S", "3b", 0, 0, 0.5]], "relaxed_in": "r²SCAN", "starting_structure": "a calculated one from the Alexandria database"}, "ground_state": {"method": "r²SCAN", "program": "our DFT code", "energy_above_hull_meV_per_atom": 0, "magnetic_order": "none"}, "run_times": {"this_property": ["Our DFT code, r²SCAN single point with Bader charges (4 atoms, 2,916 k-points): 11 s on 4 vCPUs (AMD EPYC)."]}}